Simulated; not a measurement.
{"material": "amorphous SiO₂/largely crystalline HfO₂ with an oxide layer of 75% Li and 25% Th", "family": "dipole layers between amorphous silica and largely crystalline hafnia", "design": {"dopant": "Th", "codopant": "Li", "share": 75}, "added_cations_1e14_per_cm2": {"Li": 5.44, "Th": 1.81}, "method": "Learned potentials made this structure. NEP89 quenched the two films, and PET-MAD relaxed them, and then, with every mass set to 25 u, melted the middle of the stack at 5000 K, held it at 3200 K for 4.5 ps, cooled it to 1400 K in 9 ps and then to 100 K, and relaxed it. r²SCAN at 500 eV (PAW, Γ point, dipole correction) then relaxed it for up to 12 steps, towards 0.12 eV/Å. Atoms tagged 0 stayed where the potentials put them, and those tagged 2 moved as one body. The undoped stacks' and crystalline oxides' values were calculated beforehand in the DFT code, with the same PAW files. A threshold shift is the vacuum step of a blank, which is the same stack with a layer of HfO₂, less this stack's.", "check_against_measurements": "This method missed its check: for six elements, differences between mean shifts were 0.32 V off, where 0.25 was allowed and predicting no change gives 0.44. That supports a large change's direction, and not its size. The other quantities are unchecked. No measured shift was compared for Li. No measured shift was compared for Th.", "limits": "There is no silicon channel, gate metal or fixed charge, and the layer was put at the interface by hand. The potentials have no explicit long-range electrostatics. PET-MAD's energies favour large dipoles more than r²SCAN's do, so it probably exaggerates differences between layers. The slab's free faces can set its gap. The melt's height is fixed by an assumed volume for each oxide, which the added thickness mostly repeats.", "note": "This is one small glass. Its step scatters from glass to glass by 0.6 to 1.2 V, depending on the layer, so only the mean of many is a prediction. A state's shares are as the DFT code divides it among the atoms, and another division would give other shares.", "zero_of_the_shifts": "The blank only adds HfO₂ to HfO₂, which should shift nothing, yet its vacuum step lies 0.26 ± 0.05 V from that of the stack with no layer, for an unknown cause. So the zero of these shifts is unsure by about that much, and those from the blank were mostly more negative than the measured ones.", "threshold_shift_of_all_cells_V": {"mean": -0.895, "standard_error": 0.072, "cells": 128, "mean_from_the_stack_with_no_layer": -0.631}, "r2SCAN": {"vacuum_step_hafnia_less_silica_eV": -1.235, "slab_gap_eV": 4.171, "highest_filled_state_shares": {"O": 0.93, "Si": 0.04, "Hf": 0.0, "Li": 0.03, "Th": 0.0}, "lowest_empty_state_shares": {"O": 0.39, "Si": 0.0, "Hf": 0.61, "Li": 0.0, "Th": 0.0}, "threshold_shift_V": -0.35, "largest_force_left_eV_per_angstrom": 0.057, "dopants": {"Li": {"effective_coordination_number": 2.98, "oxygen_bond_angstrom": 1.95, "share_of_its_oxygens_on_Si": 0.71, "share_of_its_oxygens_on_Hf": 0.53}, "Th": {"effective_coordination_number": 4.62, "oxygen_bond_angstrom": 2.263, "share_of_its_oxygens_on_Si": 0.67, "share_of_its_oxygens_on_Hf": 0.33}}, "Si_O_Si_bridges": 38, "oxygens_on_one_Si": 20, "O_O_bonds": 0}, "structure_from_the_learned_potentials": {"cell_angstrom": [10.5, 10.5, 28.0], "elements": "O O Si O O O O Si O O O Si O O O Si O Si Si O O O O O O O Si O Si Si O O O Si O O Si O Si O Si O O O O Si O O Si O Si O O O O Si O O Si O O Si Si O O Si Si O Si Si O O O Hf O Hf O Hf Hf Hf Hf Hf O O O O O Hf O O O O O O O Hf O Hf O Hf O Hf O O Hf O Hf O Hf O O O Hf O O O O Hf O O O O O Hf O Hf Hf O O O Hf O Hf O O O O Hf O Hf O O O O O Li Li Th Th Li O O Li O O O Li O Li", "tags": "011101100111100111110100110110010101000001100110000011000111101100001101111222121222221211121211222122211122121111222122121211211211111122222121111111111111111", "positions_angstrom": [[8.967, 6.445, 8.204], [3.455, 6.767, 18.074], [10.241, 3.837, 13.757], [4.979, 6.827, 9.71], [9.405, 0.626, 8.09], [5.417, 2.896, 13.797], [9.366, 5.132, 10.422], [9.169, 3.607, 6.335], [5.308, 5.463, 5.376], [3.59, 2.307, 16.117], [4.108, 4.848, 14.921], [8.109, 5.884, 14.106], [5.61, 9.263, 10.278], [7.286, 8.563, 7.968], [1.901, 3.538, 7.617], [10.252, 1.021, 12.202], [7.313, 0.488, 9.501], [2.042, 4.299, 9.035], [8.876, 0.114, 9.496], [2.626, 9.745, 9.758], [4.008, 9.13, 7.457], [3.639, 4.724, 9.154], [6.119, 5.39, 7.809], [0.86, 5.498, 8.877], [6.509, 5.499, 14.112], [3.798, 8.844, 12.323], [3.455, 10.267, 8.452], [6.224, 1.556, 17.764], [6.002, 7.737, 10.544], [6.698, 5.622, 6.257], [3.082, 10.198, 5.295], [9.621, 0.878, 10.713], [2.336, 0.606, 7.628], [5.611, 5.199, 15.462], [7.866, 4.524, 5.91], [0.399, 7.2, 11.458], [9.377, 0.523, 6.463], [7.292, 7.122, 5.901], [1.704, 3.716, 6.014], [3.676, 7.601, 5.161], [1.979, 0.696, 6.034], [10.01, 2.439, 12.957], [9.673, 10.354, 13.152], [3.804, 6.419, 7.341], [4.608, 0.813, 8.975], [1.378, 8.676, 15.508], [8.205, 7.018, 15.242], [8.884, 2.026, 6.011], [8.414, 7.812, 8.878], [9.402, 3.874, 7.92], [4.685, 5.792, 8.532], [0.396, 0.261, 5.886], [1.734, 3.366, 10.271], [8.84, 4.444, 14.312], [2.661, 4.949, 5.452], [9.754, 5.168, 8.825], [0.123, 4.007, 5.653], [5.482, 9.066, 17.134], [5.122, 8.411, 13.17], [4.146, 4.774, 12.239], [7.524, 7.352, 10.169], [7.172, 8.71, 6.334], [9.943, 5.94, 11.732], [5.698, 1.18, 11.421], [8.358, 9.813, 5.965], [4.127, 9.036, 5.84], [3.829, 6.07, 5.758], [2.122, 2.226, 5.458], [4.14, 3.847, 13.51], [5.794, 0.359, 10.06], [5.762, 9.239, 5.668], [9.342, 9.018, 9.48], [7.386, 4.275, 19.178], [9.195, 0.08, 15.104], [9.078, 4.357, 17.108], [3.785, 9.327, 21.304], [0.284, 5.446, 22.784], [2.032, 1.49, 22.407], [6.033, 0.954, 13.395], [7.28, 4.083, 21.314], [3.937, 7.842, 16.478], [2.033, 6.742, 22.412], [9.023, 5.493, 20.832], [7.285, 7.891, 22.839], [9.021, 0.242, 20.821], [0.283, 7.888, 22.835], [3.736, 9.31, 19.19], [0.283, 4.08, 21.309], [7.258, 9.689, 19.229], [10.336, 8.925, 15.715], [9.078, 1.871, 17.966], [5.536, 8.212, 21.023], [1.857, 4.339, 17.208], [2.032, 5.492, 20.829], [0.301, 6.773, 18.532], [8.98, 0.004, 18.619], [7.28, 2.638, 22.836], [7.282, 9.329, 21.304], [9.029, 2.966, 21.02], [9.19, 5.639, 18.755], [9.032, 8.212, 21.02], [0.282, 9.328, 21.305], [7.277, 0.196, 22.778], [0.253, 4.209, 19.183], [7.255, 7.972, 16.718], [0.265, 9.734, 19.083], [9.028, 1.492, 22.406], [5.531, 2.966, 21.023], [2.143, 10.42, 18.643], [5.534, 5.495, 20.83], [3.787, 1.215, 18.833], [7.536, 1.141, 14.735], [0.165, 3.083, 17.012], [5.796, 7.315, 12.103], [3.784, 0.193, 22.777], [2.034, 2.963, 21.017], [0.283, 2.636, 22.829], [7.44, 3.129, 17.642], [5.53, 0.243, 20.819], [3.783, 7.887, 22.834], [7.877, 7.059, 18.247], [2.033, 8.213, 21.02], [5.636, 6.471, 16.499], [5.534, 6.742, 22.417], [6.325, 9.463, 13.33], [3.204, 2.861, 17.915], [5.531, 1.489, 22.407], [4.361, 0.484, 14.312], [3.721, 4.32, 19.176], [0.275, 0.195, 22.777], [5.438, 10.47, 18.673], [1.36, 0.754, 12.049], [1.925, 5.698, 18.746], [8.268, 9.768, 16.836], [2.367, 9.525, 16.677], [0.048, 1.342, 15.757], [7.28, 5.446, 22.794], [9.032, 6.743, 22.416], [3.78, 2.635, 22.836], [3.783, 4.079, 21.311], [2.03, 0.24, 20.824], [1.463, 1.783, 18.02], [3.783, 5.445, 22.786], [4.638, 7.839, 14.585], [2.753, 3.003, 13.406], [5.411, 2.23, 15.73], [2.107, 5.195, 15.43], [2.378, 1.179, 14.58], [1.801, 8.941, 11.686], [2.335, 4.17, 11.82], [0.342, 4.894, 12.659], [8.643, 6.36, 12.652], [2.072, 1.596, 10.38], [2.074, 7.223, 15.671], [6.196, 3.949, 16.308], [1.781, 9.39, 14.092], [5.762, 5.488, 12.267], [0.682, 3.722, 15.063], [5.036, 5.822, 18.99]]}, "structure_after_r2SCAN": {"cell_angstrom": [10.5, 10.5, 28.0], "elements": "O O Si O O O O Si O O O Si O O O Si O Si Si O O O O O O O Si O Si Si O O O Si O O Si O Si O Si O O O O Si O O Si O Si O O O O Si O O Si O O Si Si O O Si Si O Si Si O O O Hf O Hf O Hf Hf Hf Hf Hf O O O O O Hf O O O O O O O Hf O Hf O Hf O Hf O O Hf O Hf O Hf O O O Hf O O O O Hf O O O O O Hf O Hf Hf O O O Hf O Hf O O O O Hf O Hf O O O O O Li Li Th Th Li O O Li O O O Li O Li", "tags": "011101100111100111110100110110010101000001100110000011000111101100001101111222121222221211121211222122211122121111222122121211211211111122222121111111111111111", "positions_angstrom": [[8.967, 6.445, 8.204], [3.067, 6.26, 17.957], [10.002, 3.632, 13.775], [4.998, 6.806, 9.714], [9.405, 0.626, 8.09], [5.134, 2.709, 13.742], [9.309, 5.055, 10.401], [9.169, 3.607, 6.335], [5.308, 5.463, 5.376], [3.302, 1.931, 16.1], [3.825, 4.576, 14.928], [7.839, 5.648, 14.098], [5.593, 9.22, 10.345], [7.286, 8.563, 7.968], [1.901, 3.538, 7.617], [9.991, 0.852, 12.208], [7.248, 0.416, 9.382], [2.036, 4.285, 9.039], [8.81, 0.082, 9.445], [2.62, 9.744, 9.758], [4.008, 9.13, 7.457], [3.624, 4.734, 9.16], [6.119, 5.39, 7.809], [0.86, 5.498, 8.877], [6.254, 5.198, 14.098], [3.684, 8.533, 12.279], [3.455, 10.267, 8.452], [5.837, 1.11, 17.798], [6.012, 7.693, 10.586], [6.698, 5.622, 6.257], [3.082, 10.198, 5.295], [9.463, 0.86, 10.687], [2.336, 0.606, 7.628], [5.358, 4.832, 15.438], [7.866, 4.524, 5.91], [0.236, 7.059, 11.549], [9.377, 0.523, 6.463], [7.292, 7.122, 5.901], [1.704, 3.716, 6.014], [3.676, 7.601, 5.161], [1.979, 0.696, 6.034], [9.759, 2.281, 12.919], [9.292, 10.212, 13.094], [3.804, 6.419, 7.341], [4.608, 0.813, 8.975], [1.119, 8.359, 15.362], [7.881, 6.763, 15.254], [8.884, 2.026, 6.011], [8.414, 7.812, 8.878], [9.402, 3.874, 7.92], [4.685, 5.792, 8.532], [0.396, 0.261, 5.886], [1.674, 3.326, 10.24], [8.61, 4.24, 14.329], [2.661, 4.949, 5.452], [9.754, 5.168, 8.825], [0.123, 4.007, 5.653], [5.106, 8.645, 17.117], [4.986, 8.188, 13.187], [3.839, 4.664, 12.262], [7.541, 7.364, 10.185], [7.172, 8.71, 6.334], [9.772, 5.801, 11.786], [5.76, 1.116, 11.414], [8.358, 9.813, 5.965], [4.127, 9.036, 5.84], [3.829, 6.07, 5.758], [2.122, 2.226, 5.458], [3.849, 3.654, 13.471], [5.777, 0.306, 10.044], [5.762, 9.239, 5.668], [9.354, 9.009, 9.462], [7.026, 3.725, 19.147], [8.822, -0.262, 15.064], [8.731, 3.886, 17.078], [3.403, 8.777, 21.281], [-0.099, 4.896, 22.761], [1.65, 0.941, 22.384], [5.816, 0.791, 13.385], [6.898, 3.533, 21.291], [3.613, 7.388, 16.397], [1.651, 6.193, 22.389], [8.641, 4.943, 20.809], [6.903, 7.341, 22.816], [8.639, -0.308, 20.798], [-0.099, 7.339, 22.812], [3.355, 8.8, 19.166], [-0.1, 3.53, 21.286], [6.885, 9.168, 19.185], [10.072, 8.624, 15.519], [8.74, 1.389, 17.966], [5.154, 7.663, 21.0], [1.533, 3.852, 17.218], [1.65, 4.942, 20.806], [-0.06, 6.244, 18.516], [8.618, -0.472, 18.614], [6.898, 2.088, 22.813], [6.9, 8.779, 21.281], [8.647, 2.417, 20.997], [8.823, 5.127, 18.733], [8.65, 7.663, 20.997], [-0.101, 8.778, 21.282], [6.895, -0.354, 22.755], [-0.112, 3.677, 19.156], [6.902, 7.574, 16.781], [-0.108, 9.234, 19.05], [8.646, 0.942, 22.383], [5.149, 2.416, 21.0], [1.771, 9.918, 18.601], [5.152, 4.945, 20.807], [3.4, 0.71, 18.843], [7.194, 0.947, 14.882], [-0.176, 2.635, 17.011], [5.789, 7.172, 12.119], [3.402, -0.357, 22.754], [1.652, 2.413, 20.994], [-0.099, 2.086, 22.806], [7.1, 2.626, 17.576], [5.148, -0.307, 20.796], [3.401, 7.338, 22.811], [7.532, 6.567, 18.256], [1.651, 7.663, 20.997], [5.343, 6.075, 16.503], [5.152, 6.192, 22.394], [6.132, 9.301, 13.402], [2.868, 2.363, 17.908], [5.148, 0.939, 22.384], [4.04, 0.313, 14.086], [3.361, 3.82, 19.173], [-0.108, -0.354, 22.754], [5.059, 9.991, 18.665], [1.1, 0.548, 12.082], [1.583, 5.202, 18.732], [7.978, 9.335, 16.807], [2.057, 9.112, 16.614], [-0.326, 0.994, 15.68], [6.897, 4.896, 22.771], [8.649, 6.193, 22.393], [3.397, 2.085, 22.813], [3.401, 3.53, 21.288], [1.648, -0.31, 20.801], [1.128, 1.278, 17.941], [3.4, 4.895, 22.763], [4.497, 7.555, 14.574], [2.464, 2.815, 13.365], [5.075, 1.906, 15.672], [1.82, 4.801, 15.434], [2.054, 0.951, 14.502], [1.705, 8.771, 11.612], [2.02, 4.075, 11.87], [0.135, 4.722, 12.72], [8.427, 6.15, 12.667], [1.81, 1.521, 10.383], [1.79, 6.884, 15.476], [5.891, 3.564, 16.284], [1.584, 9.127, 13.988], [5.476, 5.337, 12.215], [0.415, 3.374, 15.072], [4.709, 5.266, 18.933]]}, "run_times": ["melt and quench of 2 cells with the learned potential PET-MAD, 64 runs (159 atoms): 2,558 to 6,768 s each on 4 vCPUs (AMD EPYC, Intel Xeon).", "r²SCAN relaxation, 128 runs (159 atoms): 116 to 1,027 s each on 16 vCPUs (AMD EPYC, Intel Xeon).", "HSE06 single point, 4 runs (159 atoms): 545 to 753 s each on 16 vCPUs (Intel Xeon)."]}